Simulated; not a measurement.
{"defect": "a vacancy of O", "place": "1.6 Å into the amorphous SiO₂ from interface 2, relaxed Si₀.₂₅Ge₀.₇₅(001) under SiO₂", "stack": "SiO₂ on relaxed Si₀.₂₅Ge₀.₇₅(001)", "series": ["the O vacancy in a stack of SiO₂ on relaxed Si₀.₂₅Ge₀.₇₅(001), by its depth at interface 2, relaxed Si₀.₂₅Ge₀.₇₅(001) under SiO₂"], "model": "The clean cell has 212 atoms and is 11.2 × 11.2 Å in the plane. It repeats 18 Å of Si₀.₂₅Ge₀.₇₅ and 12 Å of amorphous SiO₂, with no vacuum. In the plane the Si₀.₂₅Ge₀.₇₅ has r²SCAN's lattice constant (a = 5.611 Å). The alloy is ordered, but its atoms that bond to the film's anions are all Si, and those that bear H are Ge. Its band edges are those of a 16-atom cell of another order, which in r²SCAN lay within 0.06 eV (about 10% of the gap) of the mean of six random 64-atom ones. The film is one small, fully bonded network of about 2.2 g/cm³, which stands in for the glass. The channel's atoms with one, two and three bonds to O number 5, 2 and 1 at interface 1, and 4, 3 and 2 at interface 2. The cell has the bonds of a model of SiO₂ on relaxed Si₀.₅Ge₀.₅(001). That is one of 48 networks that were annealed by switching bonds under a model of springs, with four H atoms on chosen sorts of site. The learned potential PET-MAD relaxed the lowest, and r²SCAN chose among eight for a low energy, a clean gap, a small field in the channel and a usual density. The cell was aged until 47 anneals and pushes with PET-MAD proposed nothing that r²SCAN put 0.01 eV lower. r²SCAN then relaxed its atoms and its period. A real interface has many local structures, and this is only one. The alloy's order has two planes of pure Ge and two of half Ge in turn, which a trend with depth will follow.", "method": "Plane-wave PAW DFT in our DFT code, with waves that fade out about a cutoff of 510 eV and end at 561, the one k-point (¼, ¼, ¼) and 0.01 eV of Gaussian smearing. The meta-GGA r²SCAN and the screened hybrid HSE06 each relaxed all the atoms, at a fixed lattice. The learned potential PET-MAD, which knows no charge, relaxed 48 starts near this site and proposed 14 forms. Rough neutral single points, and then the relaxed states' orbitals, suggested which charges could be stable with the Fermi level between about -1.6 and 2.5 eV on HSE06's scale below. No charge past ±4 was tried, nor past ±2 in a cell that differs from the clean one only by an O atom or an added H. r²SCAN relaxed the likeliest forms, and some that were built by rule, with the charge +2, +1 or 0. In each charge that it held, it also relaxed any new form among the lowest two that another learned potential found from those forms and 32 or more distortions. That search had two rounds, whose starts and forms are counted together, repeats included. The second had more and other distortions, and handed up to twice as many forms to r²SCAN. HSE06 relaxed the lowest of them and further starts, with the charge +2, +1 or 0. Each charge's lowest state was then solved again, in every functional, with a free spin and a search for lower electronic states. A charge counts only if it stays at the defect. Its periodic images are removed by this study's own solution of Komsa and Pasquarello's model, with a Gaussian charge and a fitted dipole between layers of calculated permittivity, lined up at the far atoms. As a check, HSE06 relaxed each state again in a cell of twice the area, without that search. A layer's band edges are calculated apart, in the same functional on a k-mesh, and lined up by the potential at its inner atoms. They are the bulk material's, and lack a thin layer's confinement, though a monolayer's are those of the lone sheet. A crystal's have r²SCAN's shift from spin–orbit coupling, which nothing else has, and a glass's lie in the tails of its bands. No energy has vibrations or temperature.", "known_errors": "Against 10 measured levels of dangling bonds at Si and SiC under SiO₂, HSE06 was 0.58 eV off on average (28% of the gap). That failed our check, as it did no better between like cases than predicting no change. On Si its +1/0 levels were on average 0.31 eV too low (28%), and its 0/−1 levels 0.13 eV too high (12%). On SiC those of a C adatom over a second-layer C, which may not be the measured centre, were 2.01 eV too high (62%). Against 46 measured levels of main-group defects in bulk crystals, placed in the middle of such stacks' channels, HSE06 gave a value for 43, and was 0.13 eV off on average (7% of the gap). That missed our marks, but beat predicting no change between like cases. Against 24 measured levels of transition metals placed likewise, HSE06 was 0.18 eV off on average (13% of the gap). That passed our check. Against 9 measured levels in insulators, which are less surely assigned, HSE06 gave a value for 7, and was 0.54 eV off on average (8% of the insulator's calculated gap), mostly too low. That missed our marks, but beat predicting no change between like cases. Against 36 measured valence offsets at insulators, HSE06 was 0.73 eV off on average (36% of their size), mostly too low. That missed our marks, but beat predicting no change between like cases. HSE06's isotropic hyperfine couplings were a median of 22% from 9 measured ones. That missed our marks, but beat predicting no change between like cases. This stack's HSE06 barrier for electrons from Si₀.₂₅Ge₀.₇₅ into amorphous SiO₂, as a mean over its interfaces, is 0.81 eV (26%) under one laboratory's measurement. A 4×4 k-mesh moved r²SCAN's formation energies of seven defects by up to 0.03 eV (about 1%) in a stack on Si that is 12 Å wide, and a Si vacancy's by 0.18 eV (about 5%) in one of 11 Å. The search for forms had one round unless the method says two, and it can miss a lower one, above all in a glass. After one round, a harder search put some charge over 0.1 eV lower in r²SCAN in 18 of 70 random defects, by 0.55 eV on average (19% of those formation energies) and up to 1.3. After two, a third round did so in 8 of 50 others, by 0.47 eV on average (23% of those formation energies) and up to 1.0. A state with fewer than two unpaired electrons had our DFT code's light search for lower electronic states, and its standard one lowered none of 180 such states. In 139 defects, VASP's r²SCAN levels on the same structures differed by 0.02 eV on average (0.8% of the first layer's HSE06 gap).", "notes": ["The defect may have further levels in its own layer's wider gap, since a charge whose orbital lies in the bands of Si₀.₂₅Ge₀.₇₅ can't be kept on it here.", "At a level outside the gap of Si₀.₂₅Ge₀.₇₅, one of the two charges would in time give its carrier to those bands. It stays at the defect here, since this thin cell's gap is wider or its own atoms hold it."], "conventions": "Edges, levels and orbitals count from each functional's own valence edge of Si₀.₂₅Ge₀.₇₅, where that layer comes nearest to the defect. A formation energy has the Fermi level there, and exchanges atoms with O₂ molecules. Atoms keep their numbers in the clean stack. The near atoms' places count from the defect's centre, with z across the layers. Each is at its periodic image nearest that, so a bond may cross the cell's edge. An IAO charge is an atom's charge in our DFT code's intrinsic atomic orbitals. A distortion includes any shift of whole layers against each other, which so small a cell can exaggerate.", "the_site_in_the_clean_stack_in_HSE06": {"atoms": [{"atom": "O172", "bonds_angstrom": ["Si 1.606", "Si 1.633"], "bond_angles_degrees": [135.6], "iao_charge": -0.91}], "distances_between_its_neighbours_angstrom": [3.0]}, "band_edges_eV": {"HSE06": {"Si₀.₂₅Ge₀.₇₅": {"valence": 0.0, "conduction": 0.83}, "amorphous SiO₂": {"valence": -4.38, "conduction": 3.09}}, "HISS": {"Si₀.₂₅Ge₀.₇₅": {"valence": 0.0, "conduction": 1.11}, "amorphous SiO₂": {"valence": -4.93, "conduction": 3.61}}, "TASK": {"Si₀.₂₅Ge₀.₇₅": {"valence": 0.0, "conduction": 0.82}, "amorphous SiO₂": {"valence": -4.14, "conduction": 4.36}}, "r²SCAN": {"Si₀.₂₅Ge₀.₇₅": {"valence": 0.0, "conduction": 0.48}, "amorphous SiO₂": {"valence": -3.75, "conduction": 2.62}}, "G₀W₀ from HSE06, in the bulk crystal, on HSE06's scale, with no like correction to the defect's levels": {"known_error": "G₀W₀'s edges aren't shown to be better than the hybrids'. It has no vertex terms or vibrations, its gap of Si is 1.41 eV, or 26% over the 1.12 measured at room temperature, and a start from r²SCAN made seven crystals' gaps 6 to 15% narrower.", "Si₀.₂₅Ge₀.₇₅": {"valence": -0.53, "conduction": 0.48}}}, "lowest held charges as the Fermi level rises through the gap of Si₀.₂₅Ge₀.₇₅": {"HSE06": ["0"], "HISS": ["0"], "TASK": ["0"], "r²SCAN": ["0"]}, "charge_transition_levels": [{"charges": "+2/+1", "eV": {"HSE06": -0.11, "HISS": -0.03, "TASK": -0.38, "r²SCAN": -0.35}, "against Si₀.₂₅Ge₀.₇₅": {"under the valence edge": ["HSE06", "HISS", "TASK", "r²SCAN"]}, "in_HSE06": {"both_charges_can_be_the_lowest": false, "mass_weighted_distortion_angstrom_root_u": 4.0, "from the edges of Si₀.₂₅Ge₀.₇₅, eV": {"over_valence": -0.11, "under_conduction": 0.95}, "from the edges of amorphous SiO₂, eV": {"over_valence": 4.27, "under_conduction": 3.2}, "eV in a cell of twice the area": -0.12}}, {"charges": "+2/0", "eV": {"HSE06": -1.28, "HISS": -1.23, "TASK": -1.61, "r²SCAN": -1.48}, "against Si₀.₂₅Ge₀.₇₅": {"under the valence edge": ["HSE06", "HISS", "TASK", "r²SCAN"]}, "in_HSE06": {"both_charges_can_be_the_lowest": true, "that without the shift of the whole Si₀.₂₅Ge₀.₇₅ against the rest": 16.4, "note": "The two charges differ in their bonds, so the distortion and any relaxation energy include that rebonding, which may have a barrier.", "from the edges of Si₀.₂₅Ge₀.₇₅, eV": {"over_valence": -1.28, "under_conduction": 2.11}, "from the edges of amorphous SiO₂, eV": {"over_valence": 3.1, "under_conduction": 4.37}, "eV in a cell of twice the area": -1.32}}, {"charges": "+1/0", "eV": {"HSE06": -2.45, "HISS": -2.43, "TASK": -2.84, "r²SCAN": -2.61}, "against Si₀.₂₅Ge₀.₇₅": {"under the valence edge": ["HSE06", "HISS", "TASK", "r²SCAN"]}, "in_HSE06": {"both_charges_can_be_the_lowest": false, "that without the shift of the whole Si₀.₂₅Ge₀.₇₅ against the rest": 15.6, "note": "The two charges differ in their bonds, so the distortion and any relaxation energy include that rebonding, which may have a barrier.", "from the edges of Si₀.₂₅Ge₀.₇₅, eV": {"over_valence": -2.45, "under_conduction": 3.28}, "from the edges of amorphous SiO₂, eV": {"over_valence": 1.93, "under_conduction": 5.54}, "eV in a cell of twice the area": -2.51}}], "U = E(q+1) + E(q−1) − 2E(q), in eV, by q": {"+1": {"HSE06": -2.33, "HISS": -2.4, "TASK": -2.46, "r²SCAN": -2.26}}, "charge_states": [{"charge": "+2", "formation_energy_eV": {"HSE06": 7.73, "HISS": 8.03, "r²SCAN": 8.31}, "in_HSE06": {"net_spin_moment_mu_B": 0, "atoms": [{"atom": "Si136", "bonds_angstrom": {"O170": 1.6, "O200": 1.605, "O207": 1.614, "O144": 1.767}, "bond_angles_degrees": [89.2, 102.1, 109.2, 112.4, 117.9, 125.3], "iao_charge": 1.8, "iao_charge_in_the_clean_stack": 1.82}, {"atom": "Si108", "bonds_angstrom": {"O163": 1.573, "O211": 1.581, "Ge3": 2.301}, "bond_angles_degrees": [107.7, 112.3, 139.2], "iao_charge": 1.32, "iao_charge_in_the_clean_stack": 1.45}], "distances_across_the_defect_angstrom": {"Si136–Si108": 4.4}, "new_bonds_angstrom": {"Si136–O144": 1.77}, "largest_move_of_a_host_atom_angstrom": {"within 5 Å": 1.22, "beyond": 0.93}, "localised_orbitals": [{"eV": 0.77, "spin": "both", "filling": 0.0, "share_on_the_near_atoms": 0.51, "largest_shares": {"Si108": 0.28, "Ge3": 0.05, "O211": 0.04}}], "included_correction_for_periodic_images_eV": 0.21, "near_atoms_angstrom": {"O207": [-0.72, 1.81, 1.07], "Si108": [1.49, -1.43, 0.92], "O211": [1.53, -1.94, -0.57], "Si136": [0.24, 2.72, 0.13], "O200": [1.69, 2.15, -0.23], "O148": [-1.03, -2.39, -0.89], "O163": [0.44, -2.21, 1.8], "O180": [-2.76, -1.27, 0.88], "Si131": [0.42, -2.91, -1.35], "O170": [-0.49, 3.19, -1.21], "Si126": [-2.25, -2.64, 0.14], "Ge3": [2.72, -0.09, 2.33], "Si8": [-0.38, 2.5, 2.55], "Ge11": [1.01, 0.99, 3.74], "Si122": [2.4, 2.87, -1.53], "O144": [0.58, 3.74, 1.53], "Si116": [-0.07, 2.98, -2.8], "Si6": [-0.68, -3.22, 2.5]}}, "change of HSE06's formation energy in a cell of twice the area, eV": 0.07}, {"charge": "+1", "formation_energy_eV": {"HSE06": 7.61, "HISS": 8.0, "r²SCAN": 7.95}, "in_HSE06": {"net_spin_moment_mu_B": 1, "atoms": [{"atom": "Si136", "bonds_angstrom": {"O170": 1.606, "O200": 1.606, "O207": 1.61, "O144": 1.769}, "bond_angles_degrees": [89.0, 101.0, 108.3, 111.6, 120.7, 126.1], "iao_charge": 1.8, "iao_charge_in_the_clean_stack": 1.82}, {"atom": "Si108", "bonds_angstrom": {"O211": 1.635, "O163": 1.636, "Ge3": 2.337}, "bond_angles_degrees": [96.8, 104.8, 121.0], "iao_charge": 0.97, "iao_charge_in_the_clean_stack": 1.45}], "distances_across_the_defect_angstrom": {"Si136–Si108": 3.93}, "new_bonds_angstrom": {"Si136–O144": 1.77}, "largest_move_of_a_host_atom_angstrom": {"within 5 Å": 1.24, "beyond": 0.91}, "hirshfeld_spins": {"Si108": 0.54, "Ge3": 0.11}, "hyperfine_couplings_MHz": [{"atom": "Si108", "isotope": "Si-29", "isotropic": -664.2, "principal_values": [-781.9, -608.1, -602.7]}, {"atom": "Ge3", "isotope": "Ge-73", "isotropic": -88.8, "principal_values": [-101.0, -83.8, -81.6]}, {"atom": "O211", "isotope": "O-17", "isotropic": -18.8, "principal_values": [-40.8, -8.1, -7.3]}, {"atom": "O163", "isotope": "O-17", "isotropic": -20.7, "principal_values": [-37.9, -12.6, -11.5]}], "included_correction_for_periodic_images_eV": 0.05, "near_atoms_angstrom": {"Si108": [1.08, -1.06, 0.72], "O207": [-0.78, 1.87, 1.08], "O211": [1.52, -2.02, -0.53], "Si136": [0.22, 2.73, 0.16], "O200": [1.68, 2.18, -0.21], "O163": [0.37, -2.08, 1.78], "O148": [-1.04, -2.45, -0.91], "O180": [-2.77, -1.3, 0.88], "Si131": [0.45, -2.94, -1.32], "Ge3": [2.66, -0.19, 2.19], "O170": [-0.49, 3.21, -1.2], "Si126": [-2.24, -2.67, 0.15], "Si8": [-0.37, 2.5, 2.57], "Ge11": [1.05, 0.94, 3.68], "Si122": [2.41, 2.86, -1.51], "Si6": [-0.65, -3.14, 2.47], "Si116": [-0.06, 2.98, -2.79], "O144": [0.58, 3.75, 1.56]}}, "change of HSE06's formation energy in a cell of twice the area, eV": 0.07}, {"charge": "0", "formation_energy_eV": {"HSE06": 5.16, "HISS": 5.57, "r²SCAN": 5.34}, "in_HSE06": {"net_spin_moment_mu_B": 0, "atoms": [{"atom": "Si136", "bonds_angstrom": {"O207": 1.628, "O170": 1.636, "O200": 1.643, "Si108": 2.407}, "bond_angles_degrees": [95.3, 104.1, 105.5, 109.1, 111.1, 130.1], "iao_charge": 1.38, "iao_charge_in_the_clean_stack": 1.82}, {"atom": "Si108", "bonds_angstrom": {"O163": 1.632, "O211": 1.636, "Ge3": 2.353, "Si136": 2.407}, "bond_angles_degrees": [97.1, 100.4, 105.3, 113.3, 119.8, 120.8], "iao_charge": 1.0, "iao_charge_in_the_clean_stack": 1.45}], "distances_across_the_defect_angstrom": {"Si136–Si108": 2.41}, "new_bonds_angstrom": {"Si108–Si136": 2.41}, "largest_move_of_a_host_atom_angstrom": {"within 5 Å": 0.43, "beyond": 0.45}, "included_correction_for_periodic_images_eV": 0.0, "near_atoms_angstrom": {"Si136": [0.15, 1.32, -0.09], "Si108": [1.02, -0.81, 0.61], "O170": [-0.63, 1.74, -1.46], "O211": [1.4, -1.8, -0.64], "O163": [0.16, -1.74, 1.64], "O207": [-0.72, 2.02, 1.09], "O200": [1.62, 2.06, -0.18], "O148": [-1.13, -2.39, -0.93], "Si131": [0.38, -2.9, -1.26], "O180": [-2.83, -1.24, 0.87], "Ge3": [2.66, -0.12, 2.14], "Si126": [-2.28, -2.62, 0.18], "Si8": [-0.14, 2.76, 2.43], "Si116": [-0.13, 2.51, -2.8], "Si6": [-0.62, -2.92, 2.45], "Ge11": [1.1, 1.1, 3.63], "Si122": [2.29, 2.94, -1.36]}}, "change of HSE06's formation energy in a cell of twice the area, eV": 0.0, "higher_forms_without_the_electronic_search": {"r²SCAN": [{"eV_higher": 3.04, "net_spin_moment_mu_B": 0, "new_bonds_angstrom": {"Si136–O144": 1.8}}]}}], "to_add_to_HSE06's_formation_energies_eV": {"with O from amorphous SiO₂ that is in equilibrium with the element Si": -4.29}, "agreement_of_the_functionals": {"formation_energies_of_one_sign": "3 of 3"}, "run_times": ["r²SCAN relaxation in our DFT code (212 atoms): 55 s on 16 vCPUs (AMD EPYC).", "search of the defect's forms with the learned potential PET-MAD, 2 runs (211 atoms): 132 to 329 s each on 16 vCPUs (AMD EPYC, Intel Xeon).", "r²SCAN single point with a search for lower states in our DFT code (212 atoms): 140 s on 16 vCPUs (AMD EPYC).", "r²SCAN rough single points on the proposed forms in our DFT code, 4 runs (211 atoms): 79 to 140 s each on 16 vCPUs (AMD EPYC, AMD EPYC 9755, Intel Xeon 6975P-C).", "r²SCAN relaxation in our DFT code, 11 runs (211 to 212 atoms): 13 to 24 s each on one H100.", "relaxations with a learned potential, and not DFT, 6 runs (211 atoms): 5 to 15 s each on one shared H100.", "r²SCAN single point with a search for lower states in our DFT code, 3 runs (211 atoms): 12 to 16 s each on one H100.", "HSE06 relaxation in our DFT code (212 atoms): 328 s on 16 vCPUs (AMD EPYC).", "HSE06 single point with a search for lower states in our DFT code (212 atoms): 38 s on one H200.", "HSE06 relaxation in our DFT code, 6 runs (211 to 423 atoms): 17 to 104 s each on one H100.", "HSE06 single point with a search for lower states in our DFT code, 3 runs (211 atoms): 37 to 42 s each on one H100.", "HISS single point with a search for lower states in our DFT code, 4 runs (211 to 212 atoms): 52 to 64 s each on one H100.", "TASK single point with a search for lower states in our DFT code, 3 runs (211 atoms): 12 to 17 s each on one H100.", "TASK single point with a search for lower states in our DFT code (212 atoms): 139 s on 16 vCPUs (AMD EPYC).", "HSE06 relaxation in our DFT code (424 atoms): 44 s on one H200."]}